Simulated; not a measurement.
{"formula": "TlAlTiO4", "space_group": "Imm2", "property": "effective masses", "method": {"name": "r²SCAN without spin–orbit coupling or phonons, as the bare bands' conductivity masses, averaged over each edge's carriers at 300 K", "program": "The DFT code and BoltzTraP2 26.3.1"}, "notes": ["A carrier's mass is the harmonic mean over directions.", "The distance to the next band is the least at one k-point, among the states within 0.1 eV of the edge.", "Spin–orbit coupling on its heavy atoms can change the masses markedly.", "Coordinates of k are in the reciprocal axes of the conventional cell.", "The remaining notes are on the crystal's structure and ground state.", "In a wide-gap oxide of Ti, V, Nb, Ta, Mo or W, the gap in r²SCAN is typically 0 to 15% below the measured edge of absorption, by our tests.", "With spin–orbit coupling a gap in r²SCAN is usually too narrow, so it needn't be nearer the real one than the gap without."], "caution": "Some of these results are doubtful; see the notes after them.", "values": {"electron_mass_mₑ": 0.63, "electron_masses_by_direction_mₑ": {"along b": 0.52, "along c": 0.63, "along a": 0.81}, "electron_density_of_states_mass_mₑ": 0.62, "effective_density_of_conduction_states_at_300_K_per_cm3": 1.2e+19, "conduction_bottom_at": "zone-boundary point k = (0, 0, 1)", "distance_to_the_next_conduction_band_eV": 0.58, "hole_mass_mₑ": 7.7, "hole_masses_by_direction_mₑ": {"along a": 4.1, "along b": 8.1, "along c": 46}, "hole_density_of_states_mass_mₑ": 10, "effective_density_of_valence_states_at_300_K_per_cm3": 8.4e+20, "valence_top_at": "zone-boundary point k = (0, 0.5, 0.5)", "distance_to_the_next_valence_band_eV": 0.05}, "structure": {"cell": {"a": 5.708, "b": 8.396, "c": 9.946}, "sites": [["Tl", "2a", 0, 0, 0], ["Tl", "2b", 0, 0.5, 0.1586], ["Al", "4d", 0, 0.1939, 0.395], ["Ti", "4d", 0, 0.2845, 0.7393], ["O", "2a", 0, 0, 0.3461], ["O", "2b", 0, 0.5, 0.7422], ["O", "4d", 0, 0.2187, 0.5698], ["O", "8e", 0.2457, 0.2978, 0.3267]], "relaxed_in": "r²SCAN", "starting_structure": "a calculated one, made by putting other elements into a structure from the Materials Project or the Crystallography Open Database and relaxing it with the learned potential PET-OMat"}, "ground_state": {"method": "r²SCAN", "program": "dft", "energy_above_hull_meV_per_atom": 49, "magnetic_order": "none"}, "notes_on_the_results": {"on_the_method": {"known_error": "We have no test on bands as narrow as its holes', whose masses depend strongly on the functional, and whose real carriers often hop as small polarons."}}, "run_times": {"this_property": ["r²SCAN single point with band energies (14 atoms, 45 k-points, bands at 51 k-points): 27 s on 4 vCPUs (Intel Xeon).", "r²SCAN single point with band energies, 4 runs (14 atoms, 45 k-points): from 6 s (bands at 81 k-points) to 27 s (bands at 320 k-points) on 16 vCPUs, summing to 64 s.", "BoltzTraP2, band interpolation and Boltzmann transport (14 atoms, 4 bands, 260 irreducible k-points): 4 s on 4 vCPUs (Intel Xeon).", "Together these used 19 vCPU-minutes."]}}